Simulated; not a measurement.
{"formula": "Sr2Ge3O8", "space_group": "C2/m", "property": "point defect", "of": {"defect": "Sr vacancy"}, "method": {"name": "r²SCAN supercell at one k-point, searched from several starting structures in PBEsol, corrected for its size, and set against HSE06's band edges", "program": "VASP 6.6.1, with our DFT code for the band edges and the permittivity, and pydefect 0.10.1 for the correction"}, "notes": ["Charges from +4 to −2 were calculated, in a supercell of 78 atoms whose images lie 9.9 Å apart. There, at one mean-value k-point, away from Γ, VASP relaxed 49 defect structures with PBEsol, and then, with r²SCAN, the best at each charge that the defect held. A relaxation stops, often at its first step in the second functional, once it is predicted to gain under 4 meV more in the first or 8 meV in the second, and that gain is counted. One that runs out of steps may have up to 50 meV left. The size correction (after Kumagai and Oba) uses a static permittivity of 8.1 to 15.4 by axis.", "Each charge's spin was chosen at a k-point that splits degenerate levels, and in PBEsol unless another came close there, so a higher one may be the true one. Only the nearest neighbours are listed, so longer bonds may be left out.", "The remaining notes are on the crystal's structure and ground state.", "The gap in r²SCAN is typically 20 to 30% too narrow, by our tests."], "caution": "Some of these results are doubtful; see the notes after them.", "values": {"stable_charges": null, "transition_levels": null, "formation_energy_with_fermi_level_at_valence_band_top_eV": null, "formation_energy_with_fermi_level_in_mid_gap_eV": null}, "structure": {"cell": {"a": 11.768, "b": 5.973, "c": 4.969, "beta": 109.83}, "sites": [["Sr", "4i", 0.2778, 0, 0.8312], ["Ge", "2a", 0, 0, 0], ["Ge", "4h", 0, 0.2639, 0.5], ["O", "4i", 0.0936, 0, 0.3969], ["O", "4i", 0.3983, 0, 0.5256], ["O", "8j", 0.0904, 0.218, 0.8828]], "relaxed_in": "r²SCAN", "starting_structure": "a calculated one from the Alexandria database"}, "ground_state": {"method": "r²SCAN", "program": "our DFT code", "energy_above_hull_meV_per_atom": 51, "magnetic_order": "none"}, "notes_on_the_results": {"notes": ["The band edges are HSE06's, by our DFT code, 4.7 eV apart. Aligned by the mean electrostatic potential, HSE06's valence-band top lies 0.86 eV below r²SCAN's, and its conduction-band bottom 0.32 eV above r²SCAN's, whose gap is 3.49 eV with the supercell's settings. Unless it is said below, a deep level stays put while those edges move, so its depth changes by that edge's shift.", "The defect's levels aren't settled, since at a charge of −1 a run didn't finish or didn't settle.", "The study goes on without counting those runs of the defect, so none of the numbers below is settled. As the Fermi level rises through the gap, the defect's charge goes from +4 to +3, then +2, then −1, then −2. (+4/+3) lies 0.15 eV above the valence-band top and 4.52 eV below the conduction-band bottom. (+3/+2) lies 1.28 eV above the valence-band top and 3.39 eV below the conduction-band bottom. (+2/−1) isn't settled: it comes out 1.37 eV above the valence-band top and 3.29 eV below the conduction-band bottom, but would move towards the trapped hole's level by as much as that one is too deep, divided by its change of charge. The crossing (+2/−2) doesn't depend on that, and lies 1.49 eV above the valence-band top. (−1/−2) lies 1.86 eV above the valence-band top and 2.80 eV below the conduction-band bottom: its hole traps itself on a single O (one with 2 Ge and 1 Sr neighbours). That comes from the closed shell's own orbital, counted from the band edge, which avoids the self-interaction that spreads such a carrier. This level moves with that edge, so HSE06's shift is no part of its depth.", "At a charge of −2, its 6 nearest O (at first 2.40 to 2.65 Å away) move about 0.1 Å outwards. At a charge of +2, with two unpaired electrons and 96% of the atoms' spin on two O, one O atom nearby moves 2.0 Å, into the empty site, and then has 1 O at 1.23 Å. At a charge of +3, with one unpaired electron and 75% of the atoms' spin on two O, one O atom nearby moves 3.5 Å, into the empty site, and then has 2 O at 1.32 to 1.41 Å. At a charge of +4, one O atom nearby moves 3.5 Å, into the empty site, and then has 2 O at 1.30 to 1.37 Å. At a charge of −1 the defect has the trapped hole. 74% of its orbital is on one O, with 16% on another O nearby. The first O's 2 bonds to Ge, of 1.82 to 1.87 Å, lengthen by between 0.08 and 0.12 Å, and its bond to Sr, of 2.55 Å, lengthens by 0.02 Å.", "Formation energy, not settled: 2.17 eV with the Fermi level in mid-gap (−0.57 eV at the valence-band top and −2.50 eV at the conduction-band bottom), under the conditions of growth that favour the defect most, with a chemical potential, counted from the element at 0 K, of −6.02 eV for Sr, in equilibrium with O₂ gas at 1000 K and 1 bar, solid SrGeO₃ from the Materials Project and solid SrGe₄O₉ from the Materials Project. Under the conditions that favour it least, it costs 1.64 eV more. Where the energy is below zero, the defect would form until it had moved the Fermi level. These energies put the crystal 51 meV per atom above its competing phases of other formulas, so it is taken as level with them, which narrows the chemical potentials' range or fixes them.", "At a charge of −1 the defect can capture an electron from the conduction-band bottom, which frees 2.80 eV. Its luminescence isn't settled, since its levels aren't, so these numbers are only for information. The atoms then move, by 2.5 amu^½ Å in mass-weighted distance, and give 1.33 eV to phonons, so the emission peaks at 1.47 eV. Of that relaxation, 0.39 eV is the correction for the cell's size, mostly for the ions' polarisation beyond it. The motion and its forces are only those within the cell. By the forces that set off that motion, the phonons' mean energy is 61 meV, and so the Huang–Rhys factor is 22. That makes the band 0.67 eV wide at half its height in the cold, and 0.74 eV at 300 K. The two states' parabolas cross 0.40 eV up, which is the classical barrier to capture without light. Any error in HSE06's gap passes into these energies.", "At a charge of −1 at least one starting structure didn't settle, or rearranged the whole cell, and is left out. At a charge of 0 or above, the vacancy's holes can bond the anions around it in many ways. So further starting structures brought those anions together, or moved one towards the empty site. The most promising new structures, if any, were also relaxed in r²SCAN, and count where it finds them clearly lower. A still lower one isn't ruled out. That near the valence-band top, and at so high a charge, (+4/+3) may not lie in the gap at all, given the error of the correction for the cell's size."], "on_the_method": {"known_error": "This sort of defect wasn't checked systematically, but donors' levels deeper than 0.1 eV were 0.4 eV from measured ones on average, and anion vacancies' 0.6 eV; formation energies were 0.5 eV off for Schottky and Frenkel pairs, nearly all in halides, and a like calculation of neutral oxygen vacancies was 0.8 eV off."}}, "run_times": {"this_property": ["Our DFT code, r²SCAN single point (13 atoms, 60 k-points): 10 s on 4 vCPUs (Intel Xeon).", "Our DFT code, HSE06 single point with band energies (13 atoms, 32 k-points, bands at 2 k-points): 39 s on 16 vCPUs (Intel Xeon).", "Our DFT code, r²SCAN single point with band energies (13 atoms, 135 k-points, bands at 4 k-points): 15 s on 4 vCPUs (Intel Xeon).", "Our DFT code, r²SCAN DFPT Γ-point phonons, permittivity and Born charges with their ground state (13 atoms, 60 k-points, further k-points of its own for the field's response): 25 s on 16 vCPUs (AMD EPYC).", "pydefect, finite-size charge corrections, 52 runs: 1 to 4 s each on 4 vCPUs, summing to 1.9 min.", "Its runs, timed or not, include those on the perfect crystal, and any on an element, but not those behind its hull of competing phases."]}}